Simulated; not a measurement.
{"property": "adsorption energy", "adsorbate": "SiMe4", "adsorbate_name": "tetramethylsilane", "adsorbate_formula": "C4H12Si", "surface": "bare monoclinic HfO₂(-111)", "series": ["Adsorption of trimethylsilyl compounds, Me3SiX, on bare monoclinic HfO₂(-111), changing the group X", "Adsorption of the methylchlorosilanes on bare monoclinic HfO₂(-111), changing the number of Cl", "Adsorption of the methylsilanes on bare monoclinic HfO₂(-111), changing the number of methyl groups", "Adsorption of the compounds SiX4 on bare monoclinic HfO₂(-111), changing the ligands", "Adsorption of SiMe4 on bare oxides, changing the oxide", "Adsorption of SiMe4 on monoclinic HfO₂(-111), changing how the surface is ended"], "definition": "The energy of the slab with one adsorbate, less those of the relaxed clean slab and the free adsorbate, so that a negative one means binding. It has no zero-point, thermal or spin–orbit term.", "method": "Plane-wave PAW DFT, with a dipole correction and Gaussian smearing of 0.01 eV, extrapolated to none. r²SCAN+rVV10 relaxed the slabs at a cutoff of 570 eV with the Γ point. rev-vdW-DF2, RPBE-D3, HSE06-D3 and ωB97M-V are self-consistent single points on those structures, at 510 eV (570 for ωB97M-V). D3 is the dftd3 library's, with zero damping for RPBE and Becke–Johnson damping for HSE06. The free adsorbate is in a box, at Γ, relaxed from a conformer that the learned potential OrbMol chose. The DFT code's cutoffs are the middle of a smooth edge, and its single points have its search for lower electronic states. The slab's runs have no spin, and that with the adsorbate was tested for a magnetic state.", "slab": "The slab was cut from the bulk crystal, with 3 trilayers, of which the lowest is held. Its back is bare and relaxed. Its cell has 72 O and 36 Hf, and one adsorbate on one side, which is 0.76 per nm².", "search": "The learned potential PET-MAD with D3 and another learned potential proposed poses from 240 starts and 48 further moves. DFT took a few steps in 10 trials, and went on to relax 4. The search was for the whole molecule, and didn't look for its reactions, whose products may lie much lower. Starts were put in contact, so a barrier may lie between the gas and a structure here.", "known_errors": "Against 25 measured energies of small molecules on bare MgO, TiO₂ and ZnO, r²SCAN+rVV10 passed our check. It missed them by 0.12 eV on average (20% of their mean), always binding too strongly, and changes between like cases by 0.08 eV (23%). The other methods' errors in the energies were 9% in rev-vdW-DF2, 17% in RPBE-D3, 24% in HSE06-D3 and 19% in ωB97M-V. None of those adsorbates had Si, so this case counts as unchecked. In 76 adsorptions of molecules on silicon and, less often, its oxide and nitride, mostly weak ones, the mean differences from our values corrected to CCSD(T) were 8% (0.05 eV) for r²SCAN+rVV10, 10% for rev-vdW-DF2, 12% for ωB97M-V, 15% for RPBE-D3 and 17% for HSE06-D3. In 70 random cases, two searches that were at least as thorough as this one differed by over 0.05 eV in five (by up to 1.2 eV, or about 50%), and in a sixth only one of them found a minimum with the molecule whole. So a lower structure is missed in a few per cent or more. In 25 cases, 1.3 to 2 times the area moved the energy by 0.02 eV on average (1%), and 0.19 at most. In 27 cases on nine crystalline faces, a slab half as thick again moved it by 0.01 eV on average (1%) and 0.08 at most, but on rutile TiO₂(110) the thickness moved it by up to 0.3 eV (12%).", "adsorption_energy_eV": {"r²SCAN+rVV10": -0.7, "rev-vdW-DF2": -0.51, "RPBE-D3": -0.56, "HSE06-D3": -0.82, "ωB97M-V": -0.75}, "agreement": "The 5 functionals agree on the sign. They span 0.31 eV, or 44% of r²SCAN+rVV10's value.", "log10_of_the_desorption_rate_per_s": {"about": "Only an estimate, which takes the binding energy for the barrier. Its prefactor of 1e16 per second is assumed, and could be off by two or three powers of ten. Each 0.1 eV of error in the energy is about another, and r²SCAN+rVV10 mostly binds too strongly, so the true rate is probably higher, and may lie outside the range. A reaction may come first.", "150 °C": {"r²SCAN+rVV10": 8, "range_over_the_functionals": [6, 10]}, "300 °C": {"r²SCAN+rVV10": 10, "range_over_the_functionals": [9, 12]}}, "in_r²SCAN+rVV10": {"geometry": {"about": "A bond here is a distance within 0.4 Å of the sum of two covalent radii, or 0.3 Å with H, and a partial one within about 0.7 Å.", "binding": "Its H is near enough to the surface's Hf for a long or partial bond.", "bonds_to_the_surface": {"adsorbate H (which had bonds to 1 C) to surface Hf (which had bonds to 6 O)": {"ang": [2.59], "bond_index_ICOBI": [0.02]}}, "height_of_its_lowest_C_over_the_outermost_O_ang": 1.64, "largest_move_in_the_slab_but_for_H_ang": {"O": 0.11}, "shortest_distance_to_its_periodic_images_ang": 7.52}, "parts_of_the_energy_eV": {"straining_the_slab": 0.08, "straining_the_adsorbate": 0.07, "joining_the_two_in_those_shapes": -0.85}, "rVV10's_term_within_the_whole_eV": -0.4, "bader_charges_e": {"net_on_the_adsorbate's_atoms": 0.03, "at_its_closest_bonds_before_and_after": {"adsorbate H (which had bonds to 1 C)": [0.0, 0.03], "surface Hf (which had bonds to 6 O)": [2.69, 2.7]}}, "dipole_of_the_free_adsorbate_debye": 0.0, "shift_of_the_vacuum_level_on_adsorption_eV": -0.48, "structure": {"about": "In Å, from the slab's nearest atom, with z along the outward normal.", "cell_ang": [[11.87, 0.0, 0.0], [-4.945, 11.033, 0.0], [0.0, 0.0, 30.0]], "adsorbate": ["Si 2.62 -2.11 3.44", "C 3.30 -0.49 4.06", "H 2.61 0.00 4.76", "H 3.46 0.19 3.22", "H 4.25 -0.62 4.58", "C 1.08 -1.78 2.42", "H 1.36 -1.03 1.67", "H 0.72 -2.72 1.97", "H 0.24 -1.36 2.99", "C 3.84 -2.85 2.22", "H 4.01 -2.08 1.46", "H 3.40 -3.76 1.77", "H 4.81 -3.13 2.63", "C 2.28 -3.31 4.82", "H 1.53 -2.92 5.52", "H 3.18 -3.53 5.39", "H 1.90 -4.26 4.43"], "nearest_atoms_of_the_slab": ["O 0.00 0.00 0.00", "O -0.60 -3.66 0.12", "Hf 0.60 -2.10 -0.56", "O 2.60 -1.52 -0.65", "O 2.72 0.93 0.57", "Hf 3.76 -3.31 -0.85", "O 1.83 -3.84 -0.38", "O 5.69 -3.75 -0.05", "O 5.67 0.04 0.13", "O 2.08 -6.38 0.58", "O 4.97 -1.75 -1.57", "Hf 3.82 0.14 -0.87", "Hf 6.84 -1.85 -0.34", "Hf 1.22 1.84 -0.34", "O 4.16 -5.32 -1.37", "Hf 0.56 -5.53 -0.34"]}}, "orbital_levels_from_the_vacuum_eV": {"about": "A thin slab's edges differ from a thick crystal's, and may be those of either face. An empty level within 1.2 eV of the vacuum is left out.", "r²SCAN+rVV10": {"clean_slab_over_the_whole_zone": {"highest_filled": -6.84, "lowest_empty": -2.36}, "free_adsorbate": {"highest_filled": -7.26}, "clean_slab_on_the_mesh": {"highest_filled": -6.86, "lowest_empty": -2.3}, "with_the_adsorbate_on_the_mesh": {"highest_filled": -6.38, "lowest_empty": -1.83, "shares_of_those_on_the_adsorbate": [0.0, 0.01]}}, "HSE06": {"clean_slab_over_the_whole_zone": {"highest_filled": -7.52, "lowest_empty": -1.91}, "free_adsorbate": {"highest_filled": -7.92}, "with_the_adsorbate_on_the_mesh": {"highest_filled": -7.09, "lowest_empty": -1.41, "shares_of_those_on_the_adsorbate": [0.0, 0.05]}}}, "runs_below": "They are those on the slab with its adsorbate, and any that ran out of memory. The references' had like inputs, and are left out with their warnings. The first steps were stopped after six on purpose, which the DFT code can call a failure.", "run_times": ["relaxations with a learned potential, and not DFT (125 atoms): 22 s on one shared H100.", "search for poses with the learned potential PET-MAD-S 1.6.0 and D3 (125 atoms): 1,575 s on 16 vCPUs (AMD EPYC).", "r²SCAN+rVV10 first steps from several poses in the DFT code, 3 runs (125 atoms): 421 to 925 s each on 8 vCPUs (AMD EPYC).", "r²SCAN+rVV10 relaxation, 4 runs (125 atoms): 66 to 800 s each on 8 vCPUs (AMD EPYC).", "run in the DFT code that needed more memory: 336 s on 8 vCPUs (AMD EPYC).", "r²SCAN+rVV10 single point (125 atoms): 330 s on 16 vCPUs (AMD EPYC).", "rev-vdW-DF2 and RPBE single points (125 atoms): 88 s on 8 vCPUs (AMD EPYC).", "HSE06 single point (125 atoms): 24 s on one H200.", "ωB97M-V single point (125 atoms): 42 s on one H200."]}